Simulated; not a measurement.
{"formula": "Ru5Rh3", "space_group": "Pmm2", "property": "Mössbauer parameters", "of": {"nucleus": "99Ru"}, "method": {"name": "r²SCAN", "program": "dft", "known_error": "In our tests its isomer shifts missed 11 measured ones by 0.06 mm/s on average, of a range of 1.9."}, "notes": ["The parameters are for atoms at rest. Velocities are for the γ ray of 89.4 keV. The coupling is eQVzz, for the excited level's tabulated quadrupole moment Q of +231 mb (Stone, IAEA, INDC(NDS)-0833, 2021). A site's number counts its element's sites in the structure's order.", "The isomer shift is against Ru metal, from the density at the nucleus by a straight line that is fitted to the measured shifts of 11 sites. Four of those are complex ions, which we calculated in salts of our own choice. We haven't compared this nucleus's calculated couplings with measured ones."], "structure": {"cell": {"a": 2.705, "b": 4.276, "c": 9.386}, "sites": [["Ru", "1a", 0, 0, 0], ["Ru", "1a", 0, 0, 0.494], ["Ru", "1b", 0, 0.5, 0.1653], ["Ru", "1c", 0.5, 0, 0.2479], ["Ru", "1d", 0.5, 0.5, 0.4104], ["Rh", "1b", 0, 0.5, 0.6611], ["Rh", "1c", 0.5, 0, 0.7475], ["Rh", "1d", 0.5, 0.5, 0.9156]], "relaxed_in": "r²SCAN", "starting_structure": "a calculated one from the Alexandria database"}, "values": {"sites": {"Ru1": {"isomer_shift_mm_per_s": -0.02, "quadrupole_coupling_mm_per_s": -0.06, "Vzz_1e21_V_per_m2": -0.76, "asymmetry": 0.71, "Vzz_axis": "along c"}, "Ru2": {"isomer_shift_mm_per_s": -0.01, "quadrupole_coupling_mm_per_s": 0.08, "Vzz_1e21_V_per_m2": 1.09, "asymmetry": 0.78, "Vzz_axis": "along c"}, "Ru3": {"isomer_shift_mm_per_s": 0.01, "quadrupole_coupling_mm_per_s": -0.04, "Vzz_1e21_V_per_m2": -0.51, "asymmetry": 0.08, "Vzz_axis": "along b"}, "Ru4": {"isomer_shift_mm_per_s": 0.04, "quadrupole_coupling_mm_per_s": 0.02}, "Ru5": {"isomer_shift_mm_per_s": 0.03, "quadrupole_coupling_mm_per_s": -0.07, "Vzz_1e21_V_per_m2": -0.87, "asymmetry": 0.3, "Vzz_axis": "along b"}}, "mean_isomer_shift_mm_per_s": 0.01}, "ground_state": {"method": "r²SCAN", "program": "dft", "energy_above_hull_meV_per_atom": 11, "magnetic_order": "none"}, "notes_on_the_results": {"notes": ["At Ru3, a coarser mesh of k-points changes the quadrupole coupling by 0.01 mm/s.", "At Ru4, a coarser mesh of k-points changes the quadrupole coupling by 0.01 mm/s.", "So its gradient, in 10²¹ V/m², isn't given as a value: Vzz = +0.32 along a (towards a neighbouring Ru) and η = 0.34.", "By Löwdin's projections, Ru1's d orbitals hold 7.18 electrons, and dxy + dx²−y² − (dxz + dyz)/2 − dz² is −0.04, with z along the axis of Vzz; Ru2's d orbitals hold 7.18 electrons, and dxy + dx²−y² − (dxz + dyz)/2 − dz² is +0.01, with z along the axis of Vzz; Ru5's d orbitals hold 7.16 electrons, and dxy + dx²−y² − (dxz + dyz)/2 − dz² is +0.03, with z along the axis of Vzz. These counts move charge from anions to cations, so they compare only between sites with like neighbours, and to about 0.03 electron. A positive imbalance makes Vzz more positive, but uneven p orbitals, which aren't counted, often outweigh it."]}, "run_times": {"this_property": ["r²SCAN single point with electric field gradients, 2 runs (8 atoms): 21 s (1,650 k-points) and 39 s (3,696 k-points) on 16 vCPUs (AMD EPYC).", "r²SCAN single point (8 atoms, 784 k-points): 53 s on 4 vCPUs (AMD EPYC).", "Together these used 20 vCPU-minutes."]}}